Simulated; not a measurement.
{"material": "amorphous Si₉₃H₇ at 2.303 g/cm³", "family": "covalent amorphous films", "design": {"base": "Si", "second": "H", "second_percent": 7, "third": null, "third_percent": 0, "fourth": null, "fourth_percent": 0, "packing": 100}, "nominal_atomic_percent": {"H": 7.0, "Si": 93.0}, "method": "One cell of this glass, which learned potentials quenched from the melt and DFT then relaxed. One cell's values scatter about the glass's. Springs hindered gas molecules from forming while it was hot, and where there is Si they also hinder any O from bonding to C or H. The density is an input. So fast a quench leaves far more dangling bonds than a real film has, and the composition may really crystallise or unmix. VASP then calculated the cells in r²SCAN+rVV10 at one k-point, without spin. A cell counts as relaxed if no force is over 0.15 eV/Å. A learned potential proposes how the ions follow a strain or a field, and directions in which it slides are pinned. That can leave one cell's modulus a fifth too high. The moduli are Voigt's averages, an upper bound. Neighbours are counted within 0.4 Å of the sum of their covalent radii but not across four-membered rings, and their means are over the atoms other than hydrogen. The mean bond length averages each kind of bond's median, and leaves out bonds to hydrogen. The formation energy is from the elements' crystals and molecules, whose runs had their own cutoff and k-meshes, with no correction. The electrons' responses are plain r²SCAN's. The spectrum is of independent electrons on a finer mesh, with the empty bands raised by HSE06's shift. The index is at 633 nm, from ε∞ in a finite field, with that spectrum's dispersion. A defect's absorption can pull a cell's index below √ε∞.", "check_against_measurements": {"summary": "Against measurements on deposited films, at their measured densities, this method's mean error, and its root-mean-square error in a change, were: Young's modulus 15% high and 31% (9 cases, and 4 with no value); index 31% high and 76% (10 cases, and 7 with no value); dielectric constant κ 4% low and 23% (13 cases, and 1 with no value). Over amorphous materials of all sorts, they were 1% high and 2% for 50 bond lengths, and 1% high and 13% for 53 coordination numbers. The index did no better than predicting no change. No formation energy or thermal conductivity was compared.", "properties": {"Young's modulus": {"bar": "missed, with an error in a change of 31%, against a bar of 22% and 143% for predicting no change", "least_change_taken_as_resolved": "37%"}, "dielectric constant κ": {"bar": "missed, with an error in a change of 23%, against a bar of 15% and 40% for predicting no change", "least_change_taken_as_resolved": "27%"}, "mean bond length": {"bar": "missed, with an error in a change of 2.7% among films, against a bar of 2% and 22% for predicting no change", "least_change_taken_as_resolved": "4%"}, "mean coordination number": {"bar": "missed, with an error in a change of 13% (15% among films), against a bar of 10% and 69% for predicting no change", "least_change_taken_as_resolved": "17%"}}, "failed": {"refractive index": "an error in a change of 76%, against a bar of 3.5% and 18% for predicting no change"}}, "atoms_in_the_cell": {"H": 6, "Si": 96}, "density_g_per_cm3": 2.303, "youngs_modulus_gpa": 109.291, "mean_coordination": 3.979, "mean_bond_length_angstrom": 2.361, "formation_energy_ev_per_atom": 0.265, "pressure_gpa": 0.523, "bulk_modulus_gpa": 72.804, "shear_modulus_gpa": 43.723, "hse06_gap_between_levels_at_gamma_ev": 0.457, "failures": ["It gave no response to a field. Its gap in r²SCAN is under 0.25 eV, which is too narrow for a finite field."], "structure_from_the_learned_potential": {"cubic_cell_side_angstrom": 12.49, "positions_angstrom": {"H": [[9.256, 12.104, 11.129], [11.892, 7.813, 12.343], [0.046, 11.387, 12.129], [11.722, 0.921, 11.846], [11.297, 10.943, 1.637], [9.852, 1.666, 11.09]], "Si": [[11.417, 1.454, 0.705], [9.552, 4.661, 10.437], [4.143, 2.99, 7.485], [3.28, 11.835, 12.093], [5.141, 4.137, 10.836], [7.801, 3.725, 4.046], [0.476, 4.509, 11.634], [4.428, 3.516, 5.194], [8.184, 8.367, 0.482], [7.617, 1.076, 6.887], [10.199, 9.01, 3.317], [6.794, 5.135, 7.455], [8.63, 5.764, 8.682], [9.848, 4.621, 7.008], [11.137, 10.763, 8.782], [10.634, 1.43, 6.225], [7.281, 11.934, 2.462], [6.192, 8.748, 3.441], [3.534, 2.546, 11.418], [9.751, 9.097, 7.856], [1.542, 2.811, 10.341], [8.362, 7.944, 9.312], [9.189, 11.061, 10.053], [2.437, 3.486, 1.932], [9.236, 2.345, 0.871], [2.533, 4.202, 8.725], [7.575, 1.732, 9.158], [9.668, 2.441, 9.841], [9.456, 8.939, 11.082], [4.18, 5.833, 4.933], [2.289, 8.509, 3.467], [4.317, 0.622, 10.45], [8.36, 9.557, 6.034], [8.982, 11.998, 5.717], [1.906, 6.635, 4.881], [5.712, 2.397, 1.516], [3.973, 0.795, 8.143], [0.212, 3.339, 1.219], [11.353, 1.729, 8.441], [11.954, 3.65, 7.217], [11.648, 3.651, 3.297], [4.061, 9.659, 0.315], [1.865, 0.032, 7.527], [0.984, 9.337, 10.227], [8.685, 4.527, 0.115], [4.78, 10.82, 5.866], [0.454, 0.576, 5.712], [0.929, 12.132, 3.623], [2.223, 6.104, 11.602], [3.005, 0.703, 3.23], [10.561, 6.272, 5.589], [9.198, 6.397, 1.454], [11.603, 8.004, 10.892], [8.952, 7.62, 4.705], [2.35, 8.78, 8.31], [2.512, 2.808, 4.178], [6.186, 8.687, 9.851], [7.969, 3.428, 6.282], [5.856, 12.094, 7.471], [4.211, 9.711, 2.673], [0.336, 2.845, 5.164], [5.116, 6.312, 0.971], [6.143, 8.93, 5.769], [5.912, 8.256, 12.197], [8.098, 9.709, 2.37], [11.635, 5.728, 10.2], [11.516, 9.738, 5.129], [1.236, 10.111, 4.668], [1.119, 7.247, 7.074], [2.528, 10.454, 6.638], [6.006, 3.456, 8.821], [11.368, 12.249, 2.366], [5.343, 6.888, 6.701], [12.166, 5.837, 3.992], [5.983, 2.315, 3.868], [11.467, 8.026, 6.708], [6.58, 0.372, 10.833], [2.128, 8.416, 12.099], [7.31, 0.92, 0.597], [11.148, 11.549, 6.581], [3.764, 5.748, 9.951], [2.847, 5.743, 1.282], [4.934, 11.778, 3.647], [0.695, 0.708, 9.486], [11.405, 7.231, 2.245], [9.533, 2.577, 3.167], [1.117, 11.508, 11.103], [5.677, 6.536, 3.188], [0.563, 5.357, 8.28], [6.301, 4.393, 0.312], [1.235, 7.598, 1.608], [7.894, 5.972, 3.423], [9.283, 0.265, 3.525], [6.841, 10.983, 9.443], [4.387, 7.646, 8.719], [3.576, 1.488, 1.041]]}}, "structure_relaxed_by_dft": {"cubic_cell_side_angstrom": 12.49, "positions_angstrom": {"H": [[9.28, 12.141, 11.169], [11.896, 7.769, 12.334], [0.022, 11.331, 12.132], [11.754, 0.872, 11.825], [11.281, 10.921, 1.613], [9.933, 1.69, 11.066]], "Si": [[11.424, 1.422, 0.677], [9.503, 4.671, 10.423], [4.157, 2.984, 7.497], [3.25, 11.827, 12.084], [5.176, 4.153, 10.853], [7.792, 3.728, 4.028], [0.444, 4.509, 11.614], [4.418, 3.511, 5.204], [8.186, 8.339, 0.493], [7.613, 1.114, 6.873], [10.205, 9.012, 3.321], [6.774, 5.18, 7.455], [8.62, 5.797, 8.671], [9.848, 4.643, 7.031], [11.153, 10.832, 8.79], [10.624, 1.471, 6.17], [7.279, 11.897, 2.433], [6.185, 8.728, 3.45], [3.526, 2.594, 11.457], [9.811, 9.103, 7.901], [1.532, 2.812, 10.352], [8.388, 7.965, 9.344], [9.229, 11.095, 10.092], [2.416, 3.461, 1.927], [9.252, 2.315, 0.847], [2.558, 4.205, 8.754], [7.589, 1.752, 9.153], [9.687, 2.454, 9.819], [9.47, 8.968, 11.128], [4.173, 5.823, 4.928], [2.31, 8.499, 3.483], [4.313, 0.658, 10.482], [8.369, 9.56, 6.106], [8.96, 11.969, 5.708], [1.898, 6.617, 4.871], [5.714, 2.341, 1.511], [3.973, 0.788, 8.162], [0.199, 3.319, 1.181], [11.37, 1.77, 8.405], [11.966, 3.693, 7.195], [11.643, 3.667, 3.264], [4.055, 9.643, 0.317], [1.874, 0.012, 7.548], [0.973, 9.345, 10.202], [8.695, 4.506, 0.127], [4.77, 10.838, 5.875], [0.453, 0.577, 5.73], [0.902, 12.14, 3.628], [2.225, 6.081, 11.602], [2.982, 0.712, 3.25], [10.534, 6.262, 5.575], [9.216, 6.382, 1.463], [11.605, 8.003, 10.885], [8.943, 7.64, 4.702], [2.341, 8.78, 8.306], [2.49, 2.813, 4.185], [6.198, 8.706, 9.839], [7.947, 3.47, 6.278], [5.878, 12.107, 7.476], [4.229, 9.711, 2.685], [0.292, 2.845, 5.144], [5.129, 6.283, 0.962], [6.147, 8.948, 5.771], [5.908, 8.243, 12.188], [8.099, 9.686, 2.379], [11.596, 5.733, 10.192], [11.522, 9.732, 5.143], [1.234, 10.105, 4.661], [1.126, 7.241, 7.06], [2.515, 10.447, 6.634], [6.018, 3.48, 8.82], [11.346, 12.227, 2.352], [5.32, 6.912, 6.704], [12.143, 5.854, 3.979], [5.966, 2.28, 3.882], [11.464, 8.003, 6.722], [6.577, 0.4, 10.827], [2.112, 8.401, 12.059], [7.338, 0.887, 0.581], [11.139, 11.587, 6.583], [3.794, 5.767, 9.969], [2.855, 5.711, 1.281], [4.914, 11.807, 3.656], [0.681, 0.71, 9.486], [11.419, 7.261, 2.239], [9.521, 2.572, 3.153], [1.084, 11.498, 11.096], [5.675, 6.526, 3.177], [0.581, 5.364, 8.302], [6.313, 4.354, 0.344], [1.256, 7.602, 1.608], [7.897, 5.973, 3.43], [9.267, 0.261, 3.522], [6.891, 10.998, 9.44], [4.38, 7.667, 8.729], [3.593, 1.363, 1.047]]}}, "run_times": ["melt and quenches on learned NEPs in LAMMPS, and an anneal on PET-MAD-S 1.6, 6 runs (102 to 108 atoms): 3,976 to 4,289 s each on 4 vCPUs (AMD EPYC).", "r²SCAN+rVV10 relaxation in VASP, 6 runs (102 to 108 atoms): 186 to 433 s each on 16 vCPUs (AMD EPYC, Intel Xeon).", "r²SCAN response to a field in VASP, 2 runs (106 to 107 atoms): 1,450 to 1,461 s each on 16 vCPUs (AMD EPYC).", "r²SCAN+rVV10 force constants in VASP, 2 runs (106 to 107 atoms): 306 to 317 s each on 16 vCPUs (AMD EPYC, Intel Xeon).", "r²SCAN+rVV10 elastic constants in VASP, 6 runs (102 to 108 atoms): 610 to 842 s each on 16 vCPUs (AMD EPYC).", "HSE06 levels in VASP, 4 runs (102 to 107 atoms): 78 to 95 s each on 16 vCPUs (AMD EPYC, Intel Xeon).", "r²SCAN optical spectrum in VASP, 4 runs (102 to 107 atoms): 237 to 364 s each on 16 vCPUs (AMD EPYC).", "r²SCAN response to a field in VASP, with no result, 2 runs: 36 to 45 s each on 16 vCPUs (AMD EPYC)."]}